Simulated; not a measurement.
{"formula": "Ba6TeSe3Cl2", "space_group": "C2/m", "property": "relaxed structure and formation energy", "method": {"name": "r²SCAN+rVV10", "program": "dft"}, "notes": ["A learned potential took the relaxation's first steps, and DFT finished it. No distortion of lower symmetry was looked for, except any that an order of spins or orbitals brings, so the crystal may be unstable against one.", "The values with spin–orbit coupling rest on a further run, with no atom moved. All the others leave it out.", "The hull is built from a list of measured and predicted phases of these elements, in the same method. Most of those were relaxed by a learned potential and then loosely by DFT, which in a few left the potential's cell as it was.", "The states at the Fermi level are averaged over about 0.1 eV.", "A label such as Ba1 counts that element's sites, in the structure's order.", "Our list of phases has no other structure of this formula, so none was compared."], "values": {"formation_energy_eV_per_atom": -2.297, "energy_above_hull_meV_per_atom": 17, "cohesive_energy_eV_per_atom": 4.51, "band_gap_eV": 0.0, "states_at_fermi_level_per_eV_per_atom": 0.33, "unenhanced_sommerfeld_coefficient_mJ_per_K2_per_mol_of_atoms": 0.78, "density_g_per_cm3": 4.89, "volume_Å3_per_atom": 35.65, "magnetic_order": "none", "formation_energy_with_spin_orbit_eV_per_atom": -2.296, "band_gap_with_spin_orbit_eV": 0.0, "states_at_fermi_level_with_spin_orbit_per_eV_per_atom": 0.33, "dimensions_of_bonding": 3, "is_polar": false, "nearest_neighbours_Å": {"Ba–Se": 3.21, "Ba–Cl": 3.33, "Ba–Te": 3.38}, "neighbours": {"Ba1": "3 Se (1 at 3.21 and 2 at 3.23 Å), 2 Cl at 3.33 Å and 1 Te at 3.38 Å [BaSe₃Cl₂Te octahedron]", "Ba2": "3 Se (1 at 3.23, 1 at 3.25 and 1 at 3.26 Å), 2 Cl at 3.33 Å and 1 Te at 3.38 Å [BaSe₃Cl₂Te octahedron]", "Te": "6 Ba at 3.38 Å", "Se1": "6 Ba (2 at 3.21 and 4 at 3.25 Å)", "Se2": "6 Ba (4 at 3.23 and 2 at 3.26 Å)", "Cl": "6 Ba at 3.33 Å"}, "lowest_mixture_of_other_formulas": [{"formula": "Ba6Se5Cl", "space_group": "C2/m", "share_of_atoms": 0.6, "formation_energy_eV_per_atom": -2.385, "structure_is_from": "Alexandria"}, {"formula": "BaCl2", "space_group": "Pnma", "share_of_atoms": 0.175, "formation_energy_eV_per_atom": -3.03, "structure_is_from": "the Materials Project"}, {"formula": "BaTe", "space_group": "Fm-3m", "share_of_atoms": 0.167, "formation_energy_eV_per_atom": -2.114, "structure_is_from": "the Materials Project"}, {"formula": "Ba", "share_of_atoms": 0.058}], "energy_above_that_mixture_meV_per_atom": 17}, "structure": {"cell": {"a": 8.041, "b": 13.928, "c": 8.098, "beta": 109.38}, "sites": [["Ba", "4i", 0.2513, 0, 0.7385], ["Ba", "8j", 0.2434, 0.3308, 0.7378], ["Te", "2a", 0, 0, 0], ["Se", "2d", 0, 0.5, 0.5], ["Se", "4h", 0, 0.1644, 0.5], ["Cl", "4g", 0, 0.3331, 0]], "relaxed_in": "r²SCAN+rVV10", "before_relaxation": {"source": "a calculated one from the Alexandria database", "space_group": "C2/m", "cell": {"a": 8.157, "b": 14.112, "c": 8.215, "beta": 109.33}, "sites": [["Ba", "4i", 0.2478, 0, 0.7358], ["Ba", "8j", 0.244, 0.3321, 0.7357], ["Te", "2a", 0, 0, 0], ["Se", "2d", 0, 0.5, 0.5], ["Se", "4h", 0, 0.1651, 0.5], ["Cl", "4g", 0, 0.3334, 0]]}}, "notes_on_the_results": {"notes": ["Through its 1 Te, 3 Se and 2 Cl, each Ba shares edges with 12 Ba, and corners with 6 Ba (Ba–Se/Cl/Te–Ba 178 to 180°).", "The formation energy is relative to bcc Ba, trigonal Te, trigonal Se and Cl₂ molecules.", "No moments survive from a start with parallel spins."], "on_the_method": {"known_error": "On compounds with a large volume per atom in our tests, it missed measured formation enthalpies by 0.06 eV per atom and volumes by 1.7% on average. Its competing phases and elements may have used any of our builds. Put on one zero, their energies agreed within 0.13 meV per atom in nine of ten, but about one magnetic run in fifty ended in another state."}}, "run_times": {"relaxation_and_ground_state": ["The learned potential PET-MAD, first guess at the structure, which DFT may not use (12 atoms): 13 s on 4 vCPUs (AMD EPYC).", "r²SCAN+rVV10 single point (12 atoms, 3×3×3 k-mesh, spin-polarised): 31 s on 4 vCPUs (Intel Xeon).", "r²SCAN+rVV10 single point, 2 runs (12 atoms, 100 k-points, light settings): 12 s and 16 s (spin-polarised) on 16 vCPUs (Intel Xeon).", "r²SCAN+rVV10 relaxation, 2 runs (12 atoms): 31 s (6×6×6 k-mesh, 2 steps) and 38 s (100 k-points, 5 steps) on 16 vCPUs (Intel Xeon).", "r²SCAN+rVV10 single point with band energies (12 atoms, 5×5×5 k-mesh, bands at 150 k-points): 10 s on 16 vCPUs (AMD EPYC).", "r²SCAN+rVV10 single point with density of states (12 atoms, 60 k-points, 480-point k-mesh for the density of states): 23 s on 16 vCPUs (Intel Xeon).", "r²SCAN+rVV10+SOC single point with density of states (12 atoms, 60 k-points, 480-point k-mesh for the density of states): 43 s on 16 vCPUs (AMD EPYC).", "Together these used 49 vCPU-minutes."]}}